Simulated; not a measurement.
{"formula": "LaIr4Ga", "space_group": "P6/mmm", "property": "electric field gradients and quadrupole couplings", "method": {"name": "r²SCAN", "program": "dft", "known_error": "These runs use's own PAW data, which differ from the ground state's."}, "notes": ["The gradients are for atoms at rest. Vzz is the tensor's principal value of largest size. A coupling is the size of eQVzz/h, for the isotope's tabulated quadrupole moment Q (Stone, IAEA, INDC(NDS)-0833, 2021). A site's number counts its element's sites in the structure's order.", "Spin–orbit coupling is left out, which can move the gradients at and beside Ir. In our tests it moved some heavy elements' by next to nothing, and Bi's in Bi₂Se₃ by over half."], "caution": "Some of these results are doubtful; see the notes after them.", "structure": {"cell": {"a": 5.472, "c": 8.195}, "sites": [["La", "1a", 0, 0, 0], ["La", "1b", 0, 0, 0.5], ["Ir", "2c", "1/3", "2/3", 0], ["Ir", "6i", 0.5, 0, 0.254], ["Ga", "2d", "1/3", "2/3", 0.5]], "relaxed_in": "r²SCAN", "starting_structure": "a guess, made by putting other elements into another crystal's structure, and relaxing or resizing it with learned potentials"}, "values": {"sites": {"La1": {"Vzz_1e21_V_per_m2": 12.5, "asymmetry": 0.0, "isotope": "139La", "quadrupole_coupling_size_MHz": 62.5, "highest_NQR_line_MHz": 13.4}, "La2": {"Vzz_1e21_V_per_m2": 3.58, "asymmetry": 0.0, "isotope": "139La", "quadrupole_coupling_size_MHz": 17.8, "highest_NQR_line_MHz": 3.82}, "Ir1": {"Vzz_1e21_V_per_m2": -20.0, "asymmetry": 0.0, "Vzz_axis": "along c", "isotope": "191Ir", "quadrupole_coupling_size_MHz": 394, "highest_NQR_line_MHz": 197}, "Ir2": {"Vzz_1e21_V_per_m2": -17.0, "asymmetry": 0.12, "Vzz_axis": "at right angles to c", "isotope": "191Ir", "quadrupole_coupling_size_MHz": 335, "highest_NQR_line_MHz": 168}, "Ga": {"Vzz_1e21_V_per_m2": -11.1, "asymmetry": 0.0, "isotope": "69Ga", "quadrupole_coupling_size_MHz": 46.0, "highest_NQR_line_MHz": 23.0}}}, "ground_state": {"method": "r²SCAN", "program": "dft", "energy_above_hull_meV_per_atom": 4, "magnetic_order": "none"}, "notes_on_the_results": {"notes": ["By Löwdin's projections in the DFT code, Ir1's d orbitals hold 7.89 electrons, and dxy + dx²−y² − (dxz + dyz)/2 − dz² is +0.36, with z along the axis of Vzz; Ir2's d orbitals hold 7.97 electrons, and dxy + dx²−y² − (dxz + dyz)/2 − dz² is +0.21, with z along the axis of Vzz. These counts move charge from anions to cations, so they compare only between sites with like neighbours, and to about 0.03 electron. A positive imbalance makes Vzz more positive, but uneven p orbitals, which aren't counted, often outweigh it.", "The gradient at Ir1 and Ir2 is less sure than the known error says.", "At La1, La2 and Ga, a coarser mesh of k-points may change the gradient by up to a quarter, or by 0.04 × 10²¹ V/m² where it is small.", "The remaining notes are on the crystal's structure and ground state.", "Spin–orbit coupling takes the ground state's density of states at the Fermi level from 0.60 to 0.72 per eV per atom."]}, "run_times": {"this_property": ["r²SCAN single point with electric field gradients (12 atoms, 1,152 k-points): 42 s on 4 vCPUs (Intel Xeon).", "r²SCAN single point with electric field gradients on a coarser k-mesh as a check (12 atoms, 486 k-points): 30 s on 4 vCPUs (Intel Xeon).", "r²SCAN single point (12 atoms, 486 k-points): 31 s on 4 vCPUs (AMD EPYC).", "Together these used 6.9 vCPU-minutes."]}}